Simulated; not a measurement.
{"series": "Core levels after adsorption of fluorinating gases on fluorinated monoclinic HfO₂(-111), with 18.3 F per nm²", "what_changes": "the gas", "about": "These values are gathered from the members' own records, and the series may have further members that aren't given here. A pair of members is compared in the methods that have both. The methods disagree on it if two put it in opposite orders, each by more than any stated margin, and it's otherwise too close to tell if one is within that margin. Signs are counted likewise. A percentage is null where the mean size is within the margin. Agreement between methods doesn't show that they're right.", "quantities": [{"quantity": "F 1s binding energy from the clean face's vacuum level, in eV", "methods_and_checks": ["Plane-wave PAW DFT in VASP 6.6.1, as the difference of total energies with and without a core hole, corrected on a surface for the hole's periodic images. Each functional takes the same structure, which r²SCAN+rVV10 in our DFT code relaxed, mostly from a learned potential's proposal. Each element's binding energies are tied to one measured line, so the functionals' agreement on their size shows little, and it's their changes between members that test them. The runs have a frozen core, and on our test molecules r²SCAN's 2p shifts of Al, Si, P and S were on average 6 to 7% larger than all-electron PySCF's, by up to 0.6 eV, and some metals' were off by as large a share or more. A small shift whose initial- and final-state parts nearly cancel can be off by a larger one. A member with unlike atoms of an element gives the sort that its note names. Unless the quantity names an element, that atom can be of another element from one member to the next, as the one that binds comes first. Outside metals each face has its own zero, its vacuum level, so a change of binding energy between faces includes that of their potentials, and spectra wouldn't show it as it stands. Members can differ in their site and coverage, and their own records have the known errors."], "members": [{"member": "HF", "note": "1s of F in HF, bonded to H, and to Hf of the surface; its sort is unchecked against measurements", "r²SCAN": 693.69, "HSE06": 693.69, "PBEsol": 693.5}, {"member": "ClF3", "note": "1s of F in ClF3, bonded to Hf of the surface; its own record has a doubt; its sort is unchecked against measurements", "r²SCAN": 691.65, "HSE06": 691.61, "PBEsol": 691.62}, {"member": "XeF2", "note": "1s of F in XeF2, bonded to Xe, and to Hf of the surface; its sort is unchecked against measurements", "r²SCAN": 692.26, "HSE06": 692.18, "PBEsol": 692.23}], "agreement": {"margin": 0.1, "all methods": {"on_each_member's_sign": {"agree": 3, "disagree": 0}, "on_each_pair's_order": {"agree": 3, "disagree": 0}}, "HSE06 against r²SCAN": {"on_each_member's_sign": {"agree": 3, "disagree": 0}, "on_each_pair's_order": {"agree": 3, "disagree": 0}, "mean_difference": -0.04, "mean_absolute_difference_as_percent_of_the_mean_size": 0.0, "mean_absolute_difference_in_changes_between_members_as_percent_of_their_mean_size": 3.9}, "PBEsol against r²SCAN": {"on_each_member's_sign": {"agree": 3, "disagree": 0}, "on_each_pair's_order": {"agree": 3, "disagree": 0}, "mean_difference": -0.0833, "mean_absolute_difference_as_percent_of_the_mean_size": 0.0, "mean_absolute_difference_in_changes_between_members_as_percent_of_their_mean_size": 7.8}}}, {"quantity": "shift of the named atom's line from the free molecule's, in eV", "methods_and_checks": ["Plane-wave PAW DFT in VASP 6.6.1, as the difference of total energies with and without a core hole, corrected on a surface for the hole's periodic images. Each functional takes the same structure, which r²SCAN+rVV10 in our DFT code relaxed, mostly from a learned potential's proposal. Each element's binding energies are tied to one measured line, so the functionals' agreement on their size shows little, and it's their changes between members that test them. The runs have a frozen core, and on our test molecules r²SCAN's 2p shifts of Al, Si, P and S were on average 6 to 7% larger than all-electron PySCF's, by up to 0.6 eV, and some metals' were off by as large a share or more. A small shift whose initial- and final-state parts nearly cancel can be off by a larger one. A member with unlike atoms of an element gives the sort that its note names. Unless the quantity names an element, that atom can be of another element from one member to the next, as the one that binds comes first. Outside metals each face has its own zero, its vacuum level, so a change of binding energy between faces includes that of their potentials, and spectra wouldn't show it as it stands. Members can differ in their site and coverage, and their own records have the known errors."], "members": [{"member": "HF", "note": "1s of F in HF, bonded to H, and to Hf of the surface; counted from free HF's F bonded to H; its sort is unchecked against measurements", "r²SCAN": -0.62, "HSE06": -0.62, "PBEsol": -0.8}, {"member": "ClF3", "note": "1s of F in ClF3, bonded to Hf of the surface; counted from free ClF3's F bonded to Cl (the one at 692.36 eV in r²SCAN, 1.71 Å from its heavy neighbour); its own record has a doubt; its sort is unchecked against measurements", "r²SCAN": -0.71, "HSE06": -0.62, "PBEsol": -0.83}, {"member": "XeF2", "note": "1s of F in XeF2, bonded to Xe, and to Hf of the surface; counted from free XeF2's F bonded to Xe; its sort is unchecked against measurements", "r²SCAN": 0.92, "HSE06": 0.96, "PBEsol": 0.77}], "agreement": {"margin": 0.1, "all methods": {"on_each_member's_sign": {"agree": 3, "disagree": 0}, "on_each_pair's_order": {"agree": 2, "disagree": 0, "too_close_to_tell": 1}}, "HSE06 against r²SCAN": {"on_each_member's_sign": {"agree": 3, "disagree": 0}, "on_each_pair's_order": {"agree": 2, "disagree": 0, "too_close_to_tell": 1}, "mean_difference": 0.0433, "mean_absolute_difference_as_percent_of_the_mean_size": 5.8, "mean_absolute_difference_in_changes_between_members_as_percent_of_their_mean_size": 5.5}, "PBEsol against r²SCAN": {"on_each_member's_sign": {"agree": 3, "disagree": 0}, "on_each_pair's_order": {"agree": 2, "disagree": 0, "too_close_to_tell": 1}, "mean_difference": -0.15, "mean_absolute_difference_as_percent_of_the_mean_size": 20.0, "mean_absolute_difference_in_changes_between_members_as_percent_of_their_mean_size": 3.7}}}, {"quantity": "shift from the substrate's own line, of a surface atom that the species has changed, in eV", "methods_and_checks": ["Plane-wave PAW DFT in VASP 6.6.1, as the difference of total energies with and without a core hole, corrected on a surface for the hole's periodic images. Each functional takes the same structure, which r²SCAN+rVV10 in our DFT code relaxed, mostly from a learned potential's proposal. Each element's binding energies are tied to one measured line, so the functionals' agreement on their size shows little, and it's their changes between members that test them. The runs have a frozen core, and on our test molecules r²SCAN's 2p shifts of Al, Si, P and S were on average 6 to 7% larger than all-electron PySCF's, by up to 0.6 eV, and some metals' were off by as large a share or more. A small shift whose initial- and final-state parts nearly cancel can be off by a larger one. A member with unlike atoms of an element gives the sort that its note names. Unless the quantity names an element, that atom can be of another element from one member to the next, as the one that binds comes first. Outside metals each face has its own zero, its vacuum level, so a change of binding energy between faces includes that of their potentials, and spectra wouldn't show it as it stands. Members can differ in their site and coverage, and their own records have the known errors."], "members": [{"member": "HF", "note": "4f7/2 of surface Hf bonded to 3 O and 4 F, and to F of the species; its sort is unchecked against measurements", "r²SCAN": 1.1, "HSE06": 1.14, "PBEsol": 1.05}, {"member": "ClF3", "note": "4f7/2 of surface Hf bonded to 3 O and 4 F, and to F of the species; its own record has a doubt; its sort is unchecked against measurements", "r²SCAN": 1.01, "HSE06": 1.04, "PBEsol": 0.96}, {"member": "XeF2", "note": "4f7/2 of surface Hf bonded to 3 O and 4 F, and to F of the species; its sort is unchecked against measurements", "r²SCAN": 1.05, "HSE06": 1.07, "PBEsol": 1.0}], "agreement": {"margin": 0.1, "all methods": {"on_each_member's_sign": {"agree": 3, "disagree": 0}, "on_each_pair's_order": {"agree": 0, "disagree": 0, "too_close_to_tell": 3}}, "HSE06 against r²SCAN": {"on_each_member's_sign": {"agree": 3, "disagree": 0}, "on_each_pair's_order": {"agree": 0, "disagree": 0, "too_close_to_tell": 3}, "mean_difference": 0.03, "mean_absolute_difference_as_percent_of_the_mean_size": 2.8, "mean_absolute_difference_in_changes_between_members_as_percent_of_their_mean_size": null}, "PBEsol against r²SCAN": {"on_each_member's_sign": {"agree": 3, "disagree": 0}, "on_each_pair's_order": {"agree": 0, "disagree": 0, "too_close_to_tell": 3}, "mean_difference": -0.05, "mean_absolute_difference_as_percent_of_the_mean_size": 4.7, "mean_absolute_difference_in_changes_between_members_as_percent_of_their_mean_size": null}}}]}